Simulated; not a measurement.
{"formula": "C11H14O5", "space_group": "P2_1", "property": "refractive index and optical absorption", "method": {"name": "r²SCAN+rVV10 by independent particles, moved to HSE06's gap, without excitons, local fields, phonons or spin–orbit coupling", "program": "dft", "known_error": "In our tests on three crystals of molecules or rare-gas atoms the refractive index was 6 to 9% too high, partly because their relaxed cells are denser than the measured ones."}, "notes": ["Local fields, which are strong in a molecule or a molecular ion, would lower the index most along its bonds, and can halve the birefringence, though they hardly changed a carbonate's.", "The onsets rest on HSE06's gap, which is too narrow in such crystals, and leave out excitons, which lower a real edge and so take back much of that error, or reverse it. In our two tests, that gap lay 0.3 and 0.4 eV above the measured edge of absorption.", "Coordinates of k are in the reciprocal axes of the conventional cell.", "The remaining notes are on the crystal's structure and ground state.", "In a crystal of molecules, the gap in r²SCAN+rVV10 was typically 35 to 45% narrower than by G₀W₀ in our tests."], "structure": {"cell": {"a": 7.401, "b": 5.552, "c": 12.614, "beta": 100.74}, "sites": [["C", "2a", 0.1277, 0, 0.2279], ["C", "2a", 0.1544, 0.9768, 0.1221], ["C", "2a", 0.1667, 0.2236, 0.4057], ["C", "2a", 0.1886, 0.2022, 0.2897], ["C", "2a", 0.2259, 0.9384, 0.9138], ["C", "2a", 0.2471, 0.1578, 0.0769], ["C", "2a", 0.2766, 0.3849, 0.2424], ["C", "2a", 0.3007, 0.1295, 0.5978], ["C", "2a", 0.3075, 0.0675, 0.4812], ["C", "2a", 0.3065, 0.3635, 0.1375], ["C", "2a", 0.371, 0.4199, 0.7347], ["H", "2a", 0.1008, 0.7498, 0.6174], ["H", "2a", 0.0594, 0.8561, 0.2632], ["H", "2a", 0.0768, 0.9156, 0.9029], ["H", "2a", 0.1047, 0.8174, 0.0766], ["H", "2a", 0.1535, 0.7838, 0.4744], ["H", "2a", 0.1896, 0.4111, 0.4314], ["H", "2a", 0.2644, 0.9659, 0.8358], ["H", "2a", 0.2325, 0.4139, 0.752], ["H", "2a", 0.2943, 0.7777, 0.9526], ["H", "2a", 0.3212, 0.5462, 0.2887], ["H", "2a", 0.3762, 0.5034, 0.1006], ["H", "2a", 0.4239, 0.6026, 0.7397], ["H", "2a", 0.4458, 0.1097, 0.4679], ["H", "2a", 0.4612, 0.3025, 0.7902], ["O", "2a", -0.0081, 0.1413, 0.4229], ["O", "2a", 0.2399, -0.0024, 0.66], ["O", "2a", 0.2762, 0.821, 0.4616], ["O", "2a", 0.2844, 0.1492, 0.9757], ["O", "2a", 0.3697, 0.3449, 0.6249]], "relaxed_in": "r²SCAN+rVV10", "starting_structure": "a measured one from the Crystallography Open Database"}, "values": {"refractive_index_at_long_wavelengths": 1.68, "electronic_permittivity": 2.83, "refractive_index_at_589_nm": 1.71, "refractive_index_at_589_nm_by_polarisation": {"at 21° from a": 1.58, "along b": 1.73, "at 10° from c": 1.83}, "birefringence_at_long_wavelengths": 0.22, "birefringence_at_589_nm": 0.248, "abbe_number": 30, "onset_of_direct_absorption_at_1_per_μm_eV": 4.67, "onset_above_band_gap_eV": 0.0, "onset_of_direct_absorption_at_10_per_μm_eV": 4.98, "direct_absorption_at_589_nm_per_μm": 0, "efficiency_of_an_ideal_solar_cell_0.5_μm_thick_by_direct_absorption_percent": 0.0}, "ground_state": {"method": "r²SCAN+rVV10", "program": "dft", "energy_above_hull_meV_per_atom": 210, "magnetic_order": "none"}, "notes_on_the_results": {"notes": ["Every transition is moved up by 0.86 eV, which makes the least direct gap 4.67 eV, as in HSE06. That is also its band gap.", "The transition across r²SCAN+rVV10's least direct gap, at the zone-boundary point k = (0.5, 0, −0.5), is weak: its Kane energy 2|p|²/m is 0.61 eV, as a mean over polarisations. The first transition at that point whose mean Kane energy is 1 eV or more lies 1.18 eV higher.", "Some polarisation reaches 1 per μm at 4.67 eV, and at 4.85 eV all of them do, a spread of 0.18 eV. The first polarisation lies along b and the last at 3° from c, 90° apart.", "Up to 12 eV, the mean ε₂, smoothed by 0.1 eV, has 5 peaks, of which the lowest in energy and the most prominent are 3.0 at 5.3 eV, 2.6 at 6.1 eV, 1.4 at 7.6 eV and 1.2 at 9.5 eV.", "The remaining notes are on the crystal's structure and ground state.", "Its volume ends 8% smaller than in the measured structure from which it began. The calculation leaves out thermal and zero-point expansion."]}, "run_times": {"this_property": ["HSE06 single point with band energies (60 atoms, 12 k-points, bands at 7 k-points): 28 s on 16 vCPUs (AMD EPYC).", "r²SCAN+rVV10 single point with independent-particle optics (60 atoms, 36 k-points, 18-point k-mesh for the optics, 221 bands, k·p interpolation between the k-points): 27 s on 16 vCPUs (AMD EPYC).", "r²SCAN+rVV10 single point with independent-particle optics (60 atoms, 36 k-points, 1 k-point for the optics, 86 empty bands): 43 s on 16 vCPUs (Intel Xeon).", "Together these used 26 vCPU-minutes."]}}